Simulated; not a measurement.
{"formula": "K3ScSb2", "space_group": "Ibam", "property": "band gap under pressure", "method": {"name": "r²SCAN+rVV10, from cells of slightly less and more volume with the shape and atoms relaxed, at 0 K", "program": "dft", "known_error": "In our tests of r²SCAN on nine mostly stiff crystals without moments, the gap's dE/d ln V was on average 1.0 eV from the measured one and its dE/dP 7 meV per GPa, though a soft crystal's error per GPa can be many times that."}, "notes": ["The slopes leave out spin–orbit coupling, which can change them.", "The remaining notes are on the crystal's structure and ground state.", "The gap in r²SCAN+rVV10 is typically 20 to 30% too narrow, by our tests."], "caution": "Some of these results are doubtful; see the notes after them.", "values": {"gap_slope_with_pressure_meV_per_GPa": -39.6, "gap_slope_with_log_volume_eV": 0.61, "least_direct_gap_slope_with_log_volume_eV": 0.61, "hydrostatic_bulk_modulus_GPa": 15.5}, "structure": {"cell": {"a": 8.259, "b": 15.762, "c": 7.222}, "sites": [["K", "4a", 0, 0, 0.25], ["K", "8j", 0.2102, 0.3168, 0], ["Sc", "4b", 0.5, 0, 0.25], ["Sb", "8j", 0.1934, 0.5998, 0]], "relaxed_in": "r²SCAN+rVV10", "starting_structure": "a calculated one from the Alexandria database"}, "ground_state": {"method": "r²SCAN+rVV10", "program": "dft", "energy_above_hull_meV_per_atom": 0, "band_gap_eV": 1.33, "band_gap_with_spin_orbit_eV": 1.3, "magnetic_order": "none"}, "notes_on_the_results": {"notes": ["With 2% less and more volume (steps of 0.02 in ln V), and the shape and atoms relaxed, the pressure changes by +0.32 and −0.30 GPa, which is a bulk modulus of 15.5 GPa. Each 1% of volume changes a by 0.61%, b by 0.15% and c by 0.24%.", "The r²SCAN+rVV10 gap changes by −12 meV when squeezed and by +13 meV when stretched, so dE/d ln V is 0.61 eV and dE/dP is −39.6 meV per GPa.", "The gap stays direct, so the least direct gap has nearly the same slope.", "A slope of under 1 eV in the volume is within the method's error, so even its sign is unsure."]}, "run_times": {"this_property": ["r²SCAN+rVV10 relaxation in a fixed cell, 6 runs (12 atoms, 75 k-points): from 4 s (1 step) to 18 s (3 steps) on 16 vCPUs, summing to 67 s.", "r²SCAN+rVV10 single point with band energies, 3 runs (12 atoms, 24 k-points): from 7 s to 16 s (both of those: bands at 26 k-points) on 16 vCPUs (Intel Xeon), summing to 32 s.", "Together these used 26 vCPU-minutes."]}}